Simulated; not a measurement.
{"material": "amorphous Ti₆₁Zr₃₉ oxide", "nominal_atomic_percent": {"O": 66.67, "Ti": 20.33, "Zr": 13.0}, "how_its_cells_were_made": "The learned potential PET-MAD-S 1.6 cooled 6 melts of about 100 atoms (starting temperature 3300 to 3900 K) at 73 to 85 K/ps, with its pressure corrected to DFT's, to 45% of their starting temperature, and then to 300 K in a few ps. VASP, in r²SCAN+rVV10 without spin, then relaxed each glass's atoms and volume at 0 K. Springs kept the hot anions from pairing. So fast a quench leaves more disorder than a real glass has, and the composition may really crystallise or unmix.", "cell": "Number 5 of 6. One cell's values scatter about the glass's.", "atoms_in_the_cell": {"O": 66, "Ti": 20, "Zr": 13}, "structure": {"method": "A learned potential's quench, last relaxed in r²SCAN+rVV10 by our DFT code.", "cubic_cell_side_angstrom": 10.527, "positions_angstrom": {"O": [[10.13, 10.38, 9.24], [5.71, 10.31, 4.38], [8.11, 1.16, 3.97], [4.82, 7.98, 3.72], [5.52, 9.8, 0.2], [6.76, 2.44, 1.11], [2.61, 6.9, 2.84], [9.86, 4.53, 5.4], [6.43, 7.51, 8.96], [3.32, 3.22, 2.56], [7.41, 10.27, 1.63], [8.63, 3.45, 2.96], [6.99, 5.01, 10.2], [4.94, 4.09, 6.28], [2.4, 4.27, 5.5], [2.65, 0.82, 0.33], [1.18, 9.07, 0.41], [4.34, 7.08, 6.35], [3.48, 7.71, 9.27], [5.86, 7.54, 1.5], [1.35, 6.55, 5.23], [0.73, 8.15, 7.18], [10.31, 7.87, 3.38], [4.63, 1.05, 2.33], [1.98, 4.24, 10.02], [6.98, 6.04, 4.63], [5.61, 2.83, 3.86], [1.34, 2.46, 1.37], [9.74, 4.25, 0.72], [3.17, 2.62, 8.05], [7.36, 0.97, 6.79], [9.79, 9.84, 5.38], [9.51, 1.51, 1.3], [9.2, 7.15, 5.58], [4.2, 5.08, 8.74], [7.57, 8.7, 3.65], [4.23, 5.41, 4.01], [8.98, 3.03, 8.75], [3.85, 9.56, 6.34], [3.76, 5.94, 0.78], [8.36, 6.29, 2.2], [2.85, 1.18, 4.16], [5.82, 4.8, 2.27], [9.0, 8.2, 0.21], [1.78, 0.97, 6.54], [2.44, 9.84, 8.45], [6.19, 2.74, 8.59], [0.96, 6.52, 9.9], [0.83, 2.08, 9.44], [3.5, 9.2, 1.76], [8.63, 8.6, 8.24], [0.95, 4.76, 2.94], [2.25, 5.97, 7.62], [0.89, 3.98, 7.53], [1.66, 9.22, 4.55], [7.35, 3.42, 5.61], [9.77, 1.77, 6.16], [1.16, 0.17, 2.51], [4.52, 0.61, 8.96], [9.7, 5.91, 8.01], [0.16, 2.34, 3.87], [6.88, 5.4, 7.52], [4.76, 1.5, 6.21], [7.47, 0.52, 9.41], [6.77, 8.56, 6.22], [4.43, 2.7, 0.14]], "Ti": [[2.62, 2.56, 9.81], [4.97, 3.12, 1.91], [5.93, 5.72, 8.98], [2.76, 5.97, 9.8], [8.44, 7.16, 3.74], [7.96, 1.37, 2.13], [6.2, 2.58, 6.79], [9.09, 2.99, 4.9], [2.67, 1.42, 2.28], [5.89, 1.51, 9.86], [3.16, 4.31, 7.15], [3.32, 0.6, 7.35], [0.4, 5.43, 6.6], [0.27, 8.2, 5.26], [5.07, 8.42, 5.46], [2.27, 5.42, 4.02], [4.6, 6.49, 2.34], [4.68, 1.32, 4.33], [0.01, 3.41, 2.27], [5.82, 4.66, 4.68]], "Zr": [[2.77, 8.0, 7.36], [7.77, 10.18, 5.23], [10.45, 4.3, 9.31], [3.56, 9.57, 10.23], [0.81, 0.71, 4.88], [9.1, 1.25, 8.1], [7.79, 4.63, 1.41], [7.39, 9.02, 9.99], [1.56, 8.6, 2.48], [0.53, 0.61, 0.37], [5.62, 9.37, 2.34], [10.41, 8.22, 9.35], [7.9, 7.05, 7.17]]}}, "density": {"method": "The volume that VASP's r²SCAN+rVV10 gave after the learned potential's quench.", "known_error": "It was 4% from the measured density (root mean square) in 45 oxide glasses and dense films.", "g_per_cm3": 4.55}, "thermal_conductivity": {"method": "Calculated by the harmonic theory of Allen and Feldman, in r²SCAN+rVV10 without spin, by our plane-wave PAW DFT code. That relaxed the cell's atoms again at its volume, to 0.003 eV/Å, and found its force constants by perturbation theory, at 500 eV and Γ. They were interpolated to 4×4×4 wavevectors, with the long-ranged forces of the Born charges. A mode's diffusivity sums its couplings to the others by the heat flux, and we gave that sum's delta function a Gaussian's standard deviation of 1.2 meV, which is four spacings of the lower half of the modes. The modes have Bose–Einstein statistics, and the structure is frozen at every temperature. Anharmonicity, the long free paths of sound waves, any electrons' heat and a film's interfaces are left out.", "known_error": "It usually reads low, and it failed its check on films. For about 55 bulk oxide glasses at room temperature, it gave a median 0.8 of the measured value, and 0.65 to 1.1 for eight in ten. About a quarter of those were measured as diffusivities, which we multiplied by our own heat capacities. For 19 oxide and nitride films the median was 0.8 too, but that range was 0.5 to 1.6, and it predicted the changes between one laboratory's films no better than assuming none. In–Zn and In–Ga–Zn oxides read 0.45 to 0.75, and no oxide of Hf or Zr could be checked. Other temperatures are nearly unchecked, and the cold values can be much lower still, as Si₃N₄'s was at 100 K.", "cautions": ["Some of these results are doubtful; see the notes after them."], "at_300_k_w_per_m_k": 1.09, "along_x_y_and_z_at_300_k_w_per_m_k": [1.1, 1.02, 1.15], "by_temperature_w_per_m_k": {"100 K": 0.506, "150 K": 0.729, "200 K": 0.891, "250 K": 1.01, "300 K": 1.09, "400 K": 1.2, "500 K": 1.26, "600 K": 1.29}, "notes_on_the_results": {"cautions": ["In this cell, some interpolated modes away from Γ are imaginary, and are left out."]}}, "dielectric_response": {"method": "Perturbation theory in r²SCAN+rVV10 by our DFT code, on a shifted 2×2×2 mesh, with the ions' part from the harmonic modes at Γ. One soft mode can dominate that part in a cell.", "known_error": "These weren't themselves checked against measurements. In 356 oxide cells both constants were a median 2% above those of a method in VASP, whose static constant erred by about 25% against measured oxides. That one was 1.6 to 1.8 times too high for five of nine films with much La or Zr, and only 0.4 to 0.6 of the four highest measured constants, those of Nb₂O₅, SrTa₂O₆, LaLuO₃ and a bismuth borate.", "electronic_dielectric_constant": 5.19, "static_dielectric_constant": 38.6, "mean_born_charges_e": {"O": -2.62, "Ti": 5.16, "Zr": 5.39}}, "run_times": ["r²SCAN+rVV10 relaxation, perturbation theory with a field and Allen–Feldman sums in our DFT code (99 atoms): 611 s on 16 vCPUs (AMD EPYC)."]}